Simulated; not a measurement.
{"formula": "LaCdAsO", "space_group": "P4/nmm", "property": "orbital make-up of the electronic states", "method": {"name": "r²SCAN, with Löwdin's projections of the states", "program": "our DFT code", "known_error": "In our tests on 61 crystals, our DFT code and VASP agreed within 0.05 eV on a centre and 1 point on a share nine times in ten, but another choice of orbitals often changes a share by 10 to 60% of itself, and typically moves a centre by 0.1 eV, or by 0.3 for an early metal's d and 0.7 for a metal's p."}, "notes": ["Our DFT code projects the states on free atoms' orbitals, made orthogonal by Löwdin's method, and our own script averages over energy, so counts and shares are approximate.", "A shell's centre is the mean energy of the middle 80% of its filled states, over all its element's atoms, and its marks are the means around their 10% and 90% points. Its count includes its share of the bonds, so a formally empty shell has one too.", "What a shell has below the lowest energy that is counted, as in the 2s bands of N, O and F, is left out, so its count can be short.", "In our tests against measurement (in arXiv:1505.05245 and arXiv:2007.11150), r²SCAN put the d states of Zn and Cd 1.6 to 3.2 eV too high.", "Energies are from the valence-band top, and states are counted down to −12 eV, or −17 for Cd 4d and As 4s. A shell may have gaps between its marks, so its centre is a mean and needn't be a level. Weight in a distant band can pull a mark far out, and the centre too.", "The shares of the highest filled and the lowest empty state are means over any states that are degenerate with them. Those within 0.3 eV can differ, since a flatter band nearby can outweigh that state.", "The rest of the states lies in shells that aren't named, such as most elements' outer s, or in no orbital, as between the atoms. At the lowest empty state it is so large that the named shells are a poor description. Most metals' empty p shells aren't projected on, so their neighbours' counts and shares take in part of that weight.", "The d shell of La is wide enough to take in part of the neighbours' states, so its weight in the filled states can be too high.", "The f shell of La is empty in the free atom, so its count is mixed in from other states, and its weight in the filled states depends much on the projection.", "r²SCAN puts the empty f levels of La too low, so their share of the lowest empty states can be too high.", "The remaining notes are on the crystal's structure and ground state.", "The gap in r²SCAN is typically 20 to 30% too narrow, by our tests."], "structure": {"origin_choice": 2, "cell": {"a": 4.229, "c": 9.303}, "sites": [["La", "2c", 0.25, 0.25, 0.3758], ["Cd", "2a", 0.75, 0.25, 0], ["As", "2c", 0.25, 0.25, 0.8095], ["O", "2b", 0.75, 0.25, 0.5]], "relaxed_in": "r²SCAN", "starting_structure": "a calculated one, made by putting other elements into a structure from the Materials Project or the Crystallography Open Database and relaxing it with the learned potential PET-OMat"}, "values": {"filled_shells": {"La 5d": {"electrons_per_atom": 1.3, "centre_eV": -3.91, "lower_mark_eV": -6.7, "upper_mark_eV": -1.8}, "La 4f": {"electrons_per_atom": 0.2, "centre_eV": -3.01, "lower_mark_eV": -4.3, "upper_mark_eV": -1.1}, "Cd 4d": {"electrons_per_atom": 10.0, "centre_eV": -9.09, "lower_mark_eV": -9.9, "upper_mark_eV": -8.6}, "As 4s": {"electrons_per_atom": 1.8, "centre_eV": -10.55, "lower_mark_eV": -11.4, "upper_mark_eV": -6.3}, "As 4p": {"electrons_per_atom": 4.4, "centre_eV": -2.26, "lower_mark_eV": -5.1, "upper_mark_eV": -0.7}, "O 2p": {"electrons_per_atom": 4.7, "centre_eV": -3.75, "lower_mark_eV": -4.4, "upper_mark_eV": -2.8}}, "shares_within_0.3_eV_of_the_valence_band_top_percent": {"As 4p": 83, "La 5d": 5, "O 2p": 4, "Cd 4d": 3, "La 4f": 2, "the rest": 3}, "shares_within_0.3_eV_of_the_conduction_band_bottom_percent": {"La 5d": 46, "La 4f": 8, "As 4p": 8, "As 4s": 4, "O 2p": 4, "Cd 4d": 1, "the rest": 29}, "shares_of_the_highest_filled_state_percent": {"As 4p": 84, "O 2p": 6, "La 5d": 4, "Cd 4d": 3, "La 4f": 1, "the rest": 2}, "shares_of_the_lowest_empty_state_percent": {"As 4p": 25, "As 4s": 21, "La 5d": 4, "La 4f": 3, "the rest": 48}}, "ground_state": {"method": "r²SCAN", "program": "our DFT code", "energy_above_hull_meV_per_atom": 0, "magnetic_order": "none"}, "run_times": {"this_property": ["Our DFT code, r²SCAN single point with density of states (8 atoms, 108 k-points, 1,014-point k-mesh for the density of states): 11 s on 16 vCPUs (Intel Xeon)."]}}